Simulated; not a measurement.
{"formula": "C4H5O4NS", "space_group": "P-1", "property": "refractive index and optical absorption", "method": {"name": "r²SCAN+rVV10 by independent particles, moved to HSE06's gap, without excitons, local fields, phonons or spin–orbit coupling", "program": "dft", "known_error": "In our tests on three crystals of molecules or rare-gas atoms the refractive index was 6 to 9% too high, partly because their relaxed cells are denser than the measured ones."}, "notes": ["Local fields, which are strong in a molecule or a molecular ion, would lower the index most along its bonds, and can halve the birefringence, though they hardly changed a carbonate's.", "The onsets rest on HSE06's gap, which is too narrow in such crystals, and leave out excitons, which lower a real edge and so take back much of that error, or reverse it. In our two tests, that gap lay 0.3 and 0.4 eV above the measured edge of absorption.", "Coordinates of k are in the reciprocal axes of the conventional cell.", "The remaining notes are on the crystal's structure and ground state.", "In a crystal of molecules, the gap in r²SCAN+rVV10 was typically 35 to 45% narrower than by G₀W₀ in our tests."], "values": {"refractive_index_at_long_wavelengths": 1.71, "electronic_permittivity": 2.91, "refractive_index_at_589_nm": 1.74, "refractive_index_at_589_nm_by_polarisation": {"at 34° from a": 1.56, "nearly perpendicular to the ab plane": 1.71, "at 22° from b": 1.93}, "birefringence_at_long_wavelengths": 0.321, "birefringence_at_589_nm": 0.367, "abbe_number": 30, "onset_of_direct_absorption_at_1_per_μm_eV": 4.86, "onset_above_band_gap_eV": 0.06, "onset_of_direct_absorption_at_10_per_μm_eV": 4.87, "direct_absorption_at_589_nm_per_μm": 0, "efficiency_of_an_ideal_solar_cell_0.5_μm_thick_by_direct_absorption_percent": 0.0}, "structure": {"cell": {"a": 6.135, "b": 7.371, "c": 7.602, "alpha": 61.88, "beta": 74.1, "gamma": 77.75}, "sites": [["C", "2i", 0.1378, 0.2514, 0.2685], ["C", "2i", 0.2183, 0.4475, 0.1167], ["C", "2i", 0.2676, 0.5863, 0.1644], ["C", "2i", 0.3187, 0.8005, 0.0256], ["H", "2i", 0.0744, 0.0635, 0.5858], ["H", "2i", 0.1872, 0.9077, 0.0666], ["H", "2i", 0.2184, 0.4902, 0.9598], ["H", "2i", 0.3247, 0.8319, 0.8697], ["H", "2i", 0.4803, 0.8254, 0.0413], ["O", "2i", 0.0515, 0.1405, 0.2304], ["O", "2i", 0.2414, 0.2822, 0.7165], ["O", "2i", 0.2674, 0.5387, 0.3635], ["O", "2i", 0.4467, 0.7608, 0.5509], ["N", "2i", 0.149, 0.1957, 0.4671], ["S", "2i", 0.3207, 0.2994, 0.5155]], "relaxed_in": "r²SCAN+rVV10", "starting_structure": "a measured one from the Crystallography Open Database"}, "ground_state": {"method": "r²SCAN+rVV10", "program": "dft", "energy_above_hull_meV_per_atom": 266, "magnetic_order": "none"}, "notes_on_the_results": {"notes": ["Every transition is moved up by 0.91 eV, which makes the least direct gap 4.86 eV, as in HSE06. The band gap in HSE06 is 4.80 eV, and without phonons nothing is absorbed between the two.", "The transition across r²SCAN+rVV10's least direct gap, at a point near k = (0.06, −0.13, 0.21), is allowed: its Kane energy 2|p|²/m is 1.37 eV, as a mean over polarisations.", "Some polarisation reaches 1 per μm at 4.86 eV, and at 5.20 eV all of them do, a spread of 0.35 eV. The first polarisation lies at 24° from b and the last at 46° from c, 89° apart.", "Up to 12 eV, the mean ε₂, smoothed by 0.1 eV, has peaks of 3.4 at 5.3 eV, 0.33 at 6.9 eV, 1.9 at 8.5 eV and 2.7 at 11.0 eV.", "The remaining notes are on the crystal's structure and ground state.", "Its volume ends 6% smaller than in the measured structure from which it began. The calculation leaves out thermal and zero-point expansion."]}, "run_times": {"this_property": ["HSE06 single point with band energies (30 atoms, 3×3×3 k-mesh, bands at 9 k-points): 19 s on 16 vCPUs (AMD EPYC).", "r²SCAN+rVV10 single point with independent-particle optics (30 atoms, 64 k-points, 128 bands, k·p interpolation between the k-points): 24 s on 16 vCPUs (AMD EPYC).", "r²SCAN+rVV10 single point with independent-particle optics (30 atoms, 64 k-points, 1 k-point for the optics, 46 empty bands): 19 s on 16 vCPUs (AMD EPYC).", "Together these used 17 vCPU-minutes."]}}